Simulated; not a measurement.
{"formula": "FeO", "space_group": "R-3m", "property": "a calculation that gave no result", "of": "relaxed structure and ground state", "method": {"name": "r²SCANh", "program": "dft", "in_general": "The crystal is relaxed with density functional theory in a plane-wave PAW code, using r²SCANh, a hybrid of r²SCAN with a tenth of exact exchange, with spin. DFT starts from a learned potential's guess (PET-MAD or PET-OMat) where that lies near the starting structure, and from the starting structure too where the guess goes far. A few collinear magnetic orders are tried wherever a moment survives, and the relaxation keeps the starting symmetry unless such an order lowers it. All this is at 0 K, for perfectly ordered crystals, without zero-point energy, spin–orbit coupling, a Hubbard U or long-range dispersion forces. Here r²SCAN relaxes each crystal first and searches its magnetic orders. r²SCANh then relaxes it again on a coarser k-mesh, and its energy is corrected to the usual mesh by the change that r²SCAN shows between the two. That leaves an error of about 2 meV per atom in an insulator, and up to 20 in a metal. Where both functionals give a crystal no moments and a gap of over 0.15 eV, and r²SCAN shows that the coarser mesh displaces its structure, that is corrected in the same way.", "caveats": ["Real wüstite lacks some of its Fe. This is ideal FeO, starting from the slightly rhombohedral cell that was measured at 10 K."]}, "notes": ["Its times may leave out other runs that it had begun."], "structure": {"relaxed_in": null, "starting_structure": "a measured one from the Crystallography Open Database", "before_relaxation": {"space_group": "R-3m", "cell": {"a": 3.037, "c": 7.553}, "sites": [["Fe", "3a", 0, 0, 0], ["O", "3b", 0, 0, 0.5]]}}, "notes_on_the_results": {"notes": ["It was stopped before it finished."]}, "run_times": {"this_calculation": ["r²SCAN single point, 14 runs: from 3 s (2 atoms, 1,024 k-points, spin-polarised, light settings) to 4.4 min (8 atoms, 128 k-points, spin-polarised) on 4 vCPUs (Intel Xeon), summing to 9.6 min.", "r²SCAN single point (8 atoms, 3,456 k-points, spin-polarised): 56 s on 16 vCPUs (Intel Xeon).", "r²SCAN relaxation (2 atoms, 16×16×16 k-mesh, spin-polarised, 13 steps): 5.4 min on 4 vCPUs (Intel Xeon).", "r²SCAN relaxation, 6 runs (spin-polarised): from 33 s (4 atoms, 864 k-points, 11 steps) to 8.8 min (8 atoms, 432 k-points, 18 steps) on 16 vCPUs, summing to 30 min.", "r²SCAN relaxation, 3 runs (8 atoms, spin-polarised): from 3.5 min (3,456 k-points, 2 steps) to 14 min (3,456 k-points, 14 steps) on 32 vCPUs, summing to 21 min.", "r²SCAN relaxation, with its SCF unconverged, 4 runs (8 atoms, spin-polarised): from 45 s (432 k-points, 5 steps) to 19 min (3,456 k-points, 6 steps) on 16 vCPUs, summing to 29 min.", "r²SCAN+U single point, 21 runs: from 2 s (2 atoms, 7×7×7 k-mesh, light settings) to 23 s (2 atoms, 8×8×8 k-mesh, spin-polarised) on 4 vCPUs (AMD EPYC), summing to 2.1 min.", "r²SCAN+U search for the lowest filling of the orbitals, 2 runs (spin-polarised, light settings): 3 s (4 atoms, 64 k-points) and 6 s (2 atoms, 5×5×5 k-mesh) on 4 vCPUs (AMD EPYC).", "r²SCANh single point, unfinished, 2 runs (8 atoms, 1,024 k-points, spin-polarised): 5.0 to 20 h each on 16 vCPUs (Intel Xeon).", "PBEsol+U single point, 8 runs (spin-polarised): from 1 s (2 atoms, 5×5×5 k-mesh) to 5 s (8 atoms, 36 k-points) on 4 vCPUs (AMD EPYC), summing to 18 s.", "PBEsol+U search for the lowest filling of the orbitals, 3 runs (spin-polarised, light settings): from 5 s (2 atoms, 5×5×5 k-mesh) to 49 s (8 atoms, 36 k-points) on 4 vCPUs (AMD EPYC), summing to 74 s.", "r²SCANh single point, 4 runs (spin-polarised): from 3.2 min to 30 min (both of those: 4 atoms, 2,048 k-points) on 16 vCPUs (AMD EPYC), summing to 41 min.", "Together these used 439 vCPU-hours."]}}